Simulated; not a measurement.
{"material": "Zr₃Cu₄Si₂ on diamond(111)", "family": "contacts to diamond", "design": {"semiconductor": "diamond", "face": "(111)", "contact": "Zr3Cu4Si2", "termination": null}, "name": "Zr₃Cu₄Si₂ on diamond(111)", "semiconductor": "diamond", "semiconductor_face": "(111)", "contact": "Zr3Cu4Si2", "contact_structure": "relaxed from COD 1539121", "contact_space_group": "P-62m", "spin": "none, so any magnetic order is left out", "terminating_element": null, "segregated_element": null, "method": "Periodic cells of alternating semiconductor and contact, each with two interfaces and its own orientation of the contact, which takes the strain. The learned potential PET-MAD chose each cell's endings and arrangement. Our DFT code then relaxed all but the semiconductor's middle in r²SCAN (PAW, 480 eV). A barrier joins r²SCAN's Fermi level to the bulk's HSE06 band edges through the electrostatic potential in that middle, with spin–orbit coupling in the valence edge. It and the interface energy are means of the cell's two interfaces. The interface energy is against the bulk semiconductor and the strained contact, whose strain energy is the learned potential's, at the chemical potentials given, which are in the middle of any range that is left free, and against the pure element for any added atoms. That with no reservoir has each cell at the potentials that favour it least, of those that the two crystals allow. A relaxation has settled once its forces are under 0.12 eV/Å and the next step promises under 0.03 eV, or once they are under 0.35 eV/Å and two steps have gained under 0.03 eV.", "check_against_measurements": {"summary": "This method failed its comparison with measurements on such contacts. Against published hole barriers of 38 contacts on bare or terminated diamond, it was 0.62 eV off (root mean square), and 0.31 eV too high on average. The difference between two contacts or terminations was 0.66 eV off, which ties with the 0.67 eV of predicting none. Compounds and interface energies are unchecked. That comparison came before terminated faces were made to keep their order, and a rerun of most of those cases was no better. The calculated gap is 5.30 eV, against a measured 5.47 (as quoted by Baumann and Nemanich, Journal of Applied Physics 83, 2072, 1998). So these values are this method's, and aren't known to be a real contact's.", "properties": {}}, "notes": ["with one cell, the barrier is that of the arrangement found, and another search could give a different one", "every interface is clean and at 0 K; the search lets the outer 3 to 4 Å of each crystal mix, which for a reactive metal can take up most or all of the contact, as that may be only 11 Å thick", "the search is short and can miss the lowest arrangement, and the barriers have no image lowering or band bending", "the k-mesh is shifted to leave out the zone's centre, so states at a band's very edge aren't sampled; a negative barrier means that the Fermi level lies in the band, and its size is rough", "VASP supplied the band edges' small steps from the k-mesh to the true extrema, and the spin–orbit shift"], "electron_barrier_eV": 3.99, "hole_barrier_eV": 1.31, "hse06_band_gap_eV": 5.3, "interface_energy_J_per_m2": 2.39, "interface_energy_with_no_reservoir_J_per_m2": 3.66, "values_are": "means over the cells", "cells_without_a_result": 0, "barrier_standard_error_eV": 0.14, "barrier_standard_error_is": "from the 0.14 eV by which such a contact's cells usually scatter", "chemical_potentials_against_the_elements_eV": {"C": 0.0, "Zr": -0.57, "Cu": -0.42, "Si": -0.85}, "cells": [{"contact_face": "(0001)", "contact_strains_percent": [5.2, 5.2], "area_angstrom2": 38.4, "formula": "C126Cu11Si6Zr14", "electron_barrier_eV": 3.99, "hole_barrier_eV": 1.31, "interface_energy_J_per_m2": 2.39, "k_mesh": [6, 6, 1], "largest_force_eV_per_angstrom": 0.314, "relaxation_settled": true, "thickest_mixed_layer_angstrom": 0.0, "contact_atoms": 31, "contact_atoms_over_3.6_angstrom_from_the_semiconductors": 23, "structure_from_the_learned_potential": {"lattice_angstrom": [[-1.259, 6.541, 0.0], [-5.035, -4.361, 0.0], [-1.268, 2.178, 32.295]], "species": ["Cu", "Cu", "Cu", "Si", "Si", "Zr", "Zr", "Zr", "Zr", "C", "C", "C", "C", "C", "C", "C", "C", "C", "C", "C", "C", "C", "C", "C", "C", "C", "C", "C", "C", "C", "C", "C", "C", "C", "C", "C", "C", "C", "C", "C", "C", "C", "C", "C", "C", "C", "C", "C", "C", "C", "C", "C", "C", "C", "C", "C", "C", "C", "C", "C", "C", "C", "C", "C", "C", "C", "C", "C", "C", "C", "C", "C", "C", "C", "C", "C", "C", "C", "C", "C", "C", "C", "C", "C", "C", "C", "C", "C", "C", "C", "C", "C", "C", "C", "C", "C", "C", "C", "C", "C", "C", "C", "C", "C", "C", "C", "C", "C", "C", "C", "C", "C", "C", "C", "C", "C", "C", "C", "C", "C", "C", "C", "C", "C", "C", "C", "C", "C", "C", "C", "C", "C", "C", "C", "C", "Zr", "Zr", "Zr", "Zr", "Si", "Cu", "Cu", "Cu", "Si", "Zr", "Zr", "Zr", "Cu", "Si", "Si", "Cu", "Cu", "Cu", "Zr", "Zr", "Zr", "Cu"], "cartesian_positions_angstrom": [[-4.997, -3.981, -12.515], [-2.206, 4.136, -12.515], [-2.861, -0.157, -12.513], [-5.035, -1.453, -12.461], [-3.773, 2.183, -12.397], [-4.735, 0.461, -10.481], [-1.804, 2.209, -10.477], [-3.533, -2.662, -10.479], [-1.252, -0.728, -10.342], [-5.027, -1.452, -8.532], [-1.258, 0.737, -8.494], [-1.242, 5.08, -8.487], [-2.523, -1.461, -8.489], [-3.753, 0.728, -8.462], [-2.533, 2.928, -8.459], [-5.034, 2.886, -8.457], [-5.031, -2.913, -8.012], [-3.769, -0.724, -8.005], [-1.256, 3.629, -8.011], [-1.253, -0.727, -7.992], [-3.777, 3.632, -7.982], [-2.517, 1.458, -7.989], [-5.022, 1.453, -7.985], [-1.257, -0.728, -6.431], [-5.028, -2.9, -6.43], [-3.771, -0.728, -6.427], [-3.785, 3.639, -6.409], [-1.254, 3.633, -6.434], [-2.508, 1.458, -6.413], [-5.029, 1.447, -6.414], [-2.514, 0.002, -5.912], [-2.513, 4.361, -5.916], [-6.29, 2.183, -5.921], [-3.781, -2.173, -5.909], [-1.249, 2.187, -5.914], [-3.771, 2.182, -5.912], [-5.03, -0.009, -5.913], [-2.514, 4.366, -4.368], [-2.516, -0.004, -4.364], [0.0, 0.001, -4.368], [-3.769, -2.175, -4.368], [-5.037, 0.003, -4.368], [-1.253, 2.182, -4.366], [-3.772, 2.18, -4.368], [-5.029, -1.452, -3.851], [-1.257, 5.09, -3.852], [-3.774, 0.725, -3.853], [-5.031, 2.91, -3.858], [-1.259, 0.727, -3.858], [-2.514, 2.909, -3.856], [-2.513, -1.454, -3.851], [-5.036, -1.454, -2.313], [-1.259, 5.088, -2.313], [-3.777, 0.727, -2.313], [-5.036, 2.907, -2.313], [-1.259, 0.727, -2.313], [-2.518, 2.907, -2.313], [-2.518, -1.454, -2.313], [-3.777, -0.727, -1.799], [-5.036, 1.454, -1.799], [-2.518, 1.454, -1.799], [-3.777, 3.634, -1.799], [-5.036, -2.907, -1.799], [-1.259, 3.634, -1.799], [-1.259, -0.727, -1.799], [-3.777, -0.727, -0.257], [-5.036, 1.454, -0.257], [-2.518, 1.454, -0.257], [-3.777, 3.634, -0.257], [-5.036, -2.907, -0.257], [-1.259, 3.634, -0.257], [-1.259, -0.727, -0.257], [-2.518, 0.0, 0.257], [-3.777, 2.18, 0.257], [-1.259, 2.18, 0.257], [-2.518, 4.361, 0.257], [-3.777, -2.18, 0.257], [-5.036, 0.0, 0.257], [-1.259, 6.541, 0.257], [-2.518, 0.0, 1.799], [-3.777, 2.18, 1.799], [-1.259, 2.18, 1.799], [-2.518, 4.361, 1.799], [-3.777, -2.18, 1.799], [-5.036, 0.0, 1.799], [-1.259, 6.541, 1.799], [-1.259, 0.727, 2.313], [-2.518, 2.907, 2.313], [-5.036, -1.454, 2.313], [-1.259, 5.088, 2.313], [-2.518, -1.454, 2.313], [-3.777, 0.727, 2.313], [-5.036, 2.907, 2.313], [-1.258, 0.724, 3.855], [-2.518, 2.904, 3.852], [-5.033, -1.455, 3.858], [-1.264, 5.087, 3.853], [-2.518, -1.456, 3.856], [-3.778, 0.721, 3.854], [-5.038, 2.902, 3.852], [-1.26, 3.634, 4.363], [-3.776, 3.63, 4.364], [-1.26, -0.727, 4.364], [-3.776, -0.727, 4.367], [-5.037, 1.447, 4.364], [-2.52, 1.451, 4.354], [-5.038, -2.914, 4.367], [-3.776, 3.636, 5.908], [-2.52, 1.455, 5.896], [-5.035, -2.908, 5.909], [-3.773, -0.731, 5.912], [-1.262, 3.634, 5.91], [-5.041, 1.449, 5.912], [-1.257, -0.724, 5.911], [-3.78, -2.183, 6.412], [-3.777, 2.174, 6.406], [-6.291, 2.178, 6.418], [-5.039, -0.008, 6.423], [-1.265, 2.178, 6.406], [-2.516, 4.364, 6.423], [-2.512, 0.009, 6.403], [-3.777, -2.185, 7.962], [-3.786, 2.174, 7.977], [-1.256, 2.186, 7.977], [-2.515, -0.01, 7.972], [-1.253, 6.543, 8.01], [-5.035, -0.01, 8.014], [-2.521, 4.36, 8.013], [-5.036, -1.483, 8.454], [-5.013, 2.913, 8.457], [-2.536, -1.444, 8.453], [-2.532, 2.918, 8.471], [-3.783, 0.704, 8.473], [-1.243, 0.726, 8.468], [-1.259, 5.085, 8.527], [-2.519, 1.446, 10.248], [-4.758, -3.95, 10.467], [-4.826, -0.45, 10.471], [-3.019, 4.392, 10.471], [-3.78, -2.185, 12.355], [-4.093, 2.008, 12.452], [-1.254, 2.532, 12.458], [-2.226, -0.194, 12.458], [-1.264, 5.086, 12.457], [-3.039, 4.067, 14.253], [-4.531, -0.302, 14.254], [-5.037, -3.77, 14.253], [-2.525, 1.452, 14.329], [-3.782, -2.182, 16.135], [-1.267, 5.087, 16.131], [-1.201, 2.606, 16.135], [-2.186, -0.273, 16.136], [-4.188, 2.02, 16.136], [-3.032, 4.061, 18.006], [-4.53, -0.29, 18.006], [-5.048, -3.773, 18.008], [-2.525, 1.453, 17.948]]}, "structure_relaxed_in_r2scan": {"lattice_angstrom": [[-1.259, 6.541, 0.0], [-5.035, -4.361, 0.0], [-1.271, 2.214, 32.287]], "species": ["Cu", "Cu", "Cu", "Si", "Si", "Zr", "Zr", "Zr", "Zr", "C", "C", "C", "C", "C", "C", "C", "C", "C", "C", "C", "C", "C", "C", "C", "C", "C", "C", "C", "C", "C", "C", "C", "C", "C", "C", "C", "C", "C", "C", "C", "C", "C", "C", "C", "C", "C", "C", "C", "C", "C", "C", "C", "C", "C", "C", "C", "C", "C", "C", "C", "C", "C", "C", "C", "C", "C", "C", "C", "C", "C", "C", "C", "C", "C", "C", "C", "C", "C", "C", "C", "C", "C", "C", "C", "C", "C", "C", "C", "C", "C", "C", "C", "C", "C", "C", "C", "C", "C", "C", "C", "C", "C", "C", "C", "C", "C", "C", "C", "C", "C", "C", "C", "C", "C", "C", "C", "C", "C", "C", "C", "C", "C", "C", "C", "C", "C", "C", "C", "C", "C", "C", "C", "C", "C", "C", "Zr", "Zr", "Zr", "Zr", "Si", "Cu", "Cu", "Cu", "Si", "Zr", "Zr", "Zr", "Cu", "Si", "Si", "Cu", "Cu", "Cu", "Zr", "Zr", "Zr", "Cu"], "cartesian_positions_angstrom": [[-4.976, -4.028, -12.521], [-2.189, 4.082, -12.51], [-2.88, -0.194, -12.512], [-5.031, -1.511, -12.422], [-3.779, 2.128, -12.366], [-4.747, 0.381, -10.464], [-1.801, 2.148, -10.444], [-3.499, -2.686, -10.459], [-1.243, -0.759, -10.346], [-5.042, -1.45, -8.529], [-1.258, 0.752, -8.479], [-1.236, 5.086, -8.477], [-2.537, -1.462, -8.478], [-3.753, 0.744, -8.451], [-2.54, 2.926, -8.45], [-5.043, 2.89, -8.439], [-5.034, -2.908, -7.997], [-3.777, -0.718, -8.007], [-1.267, 3.642, -8.001], [-1.262, -0.719, -8.002], [-3.781, 3.631, -7.974], [-2.522, 1.464, -7.979], [-5.027, 1.461, -7.978], [-1.266, -0.73, -6.422], [-5.043, -2.902, -6.418], [-3.783, -0.724, -6.421], [-3.791, 3.638, -6.408], [-1.263, 3.636, -6.418], [-2.516, 1.46, -6.41], [-5.038, 1.45, -6.41], [-2.522, 0.005, -5.92], [-2.528, 4.359, -5.916], [-6.3, 2.18, -5.924], [-3.787, -2.174, -5.915], [-1.261, 2.185, -5.908], [-3.78, 2.182, -5.916], [-5.04, -0.001, -5.914], [-2.526, 4.359, -4.363], [-2.523, 0.003, -4.366], [0.002, -0.001, -4.371], [-3.78, -2.18, -4.368], [-5.039, 0.002, -4.366], [-1.264, 2.182, -4.36], [-3.782, 2.182, -4.372], [-5.037, -1.452, -3.857], [-1.266, 5.087, -3.858], [-3.782, 0.732, -3.856], [-5.036, 2.91, -3.855], [-1.258, 0.724, -3.859], [-2.526, 2.904, -3.854], [-2.524, -1.45, -3.857], [-5.036, -1.454, -2.313], [-1.259, 5.088, -2.313], [-3.777, 0.727, -2.313], [-5.036, 2.907, -2.313], [-1.259, 0.727, -2.313], [-2.518, 2.907, -2.313], [-2.518, -1.454, -2.313], [-3.777, -0.727, -1.799], [-5.036, 1.454, -1.799], [-2.518, 1.454, -1.799], [-3.777, 3.634, -1.799], [-5.036, -2.907, -1.799], [-1.259, 3.634, -1.799], [-1.259, -0.727, -1.799], [-3.777, -0.727, -0.257], [-5.036, 1.454, -0.257], [-2.518, 1.454, -0.257], [-3.777, 3.634, -0.257], [-5.036, -2.907, -0.257], [-1.259, 3.634, -0.257], [-1.259, -0.727, -0.257], [-2.518, 0.0, 0.257], [-3.777, 2.18, 0.257], [-1.259, 2.18, 0.257], [-2.518, 4.361, 0.257], [-3.777, -2.18, 0.257], [-5.036, 0.0, 0.257], [-1.259, 6.541, 0.257], [-2.518, 0.0, 1.799], [-3.777, 2.18, 1.799], [-1.259, 2.18, 1.799], [-2.518, 4.361, 1.799], [-3.777, -2.18, 1.799], [-5.036, 0.0, 1.799], [-1.259, 6.541, 1.799], [-1.259, 0.727, 2.313], [-2.518, 2.907, 2.313], [-5.036, -1.454, 2.313], [-1.259, 5.088, 2.313], [-2.518, -1.454, 2.313], [-3.777, 0.727, 2.313], [-5.036, 2.907, 2.313], [-1.255, 0.724, 3.856], [-2.517, 2.91, 3.855], [-5.03, -1.455, 3.859], [-1.255, 5.088, 3.852], [-2.515, -1.451, 3.857], [-3.776, 0.729, 3.857], [-5.035, 2.908, 3.858], [-1.255, 3.636, 4.362], [-3.774, 3.636, 4.366], [-1.252, -0.731, 4.367], [-3.773, -0.724, 4.371], [-5.038, 1.454, 4.369], [-2.513, 1.455, 4.367], [-5.034, -2.909, 4.372], [-3.774, 3.635, 5.914], [-2.519, 1.454, 5.912], [-5.036, -2.909, 5.919], [-3.771, -0.726, 5.92], [-1.258, 3.632, 5.916], [-5.03, 1.452, 5.922], [-1.257, -0.729, 5.919], [-3.776, -2.182, 6.411], [-3.772, 2.18, 6.419], [-6.292, 2.175, 6.421], [-5.036, -0.003, 6.42], [-1.265, 2.178, 6.414], [-2.514, 4.36, 6.423], [-2.511, 0.007, 6.418], [-3.78, -2.174, 7.973], [-3.782, 2.184, 7.989], [-1.251, 2.182, 7.984], [-2.512, -0.012, 7.993], [-1.238, 6.539, 8.002], [-5.036, -0.009, 8.002], [-2.518, 4.369, 8.005], [-5.04, -1.481, 8.451], [-5.006, 2.928, 8.457], [-2.539, -1.443, 8.457], [-2.522, 2.919, 8.471], [-3.784, 0.714, 8.468], [-1.231, 0.724, 8.469], [-1.255, 5.084, 8.535], [-2.506, 1.418, 10.24], [-4.746, -3.981, 10.48], [-4.837, -0.456, 10.47], [-3.017, 4.373, 10.473], [-3.798, -2.197, 12.351], [-4.104, 1.999, 12.487], [-1.255, 2.51, 12.492], [-2.207, -0.208, 12.487], [-1.27, 5.064, 12.447], [-3.041, 4.052, 14.282], [-4.531, -0.319, 14.278], [-5.034, -3.796, 14.274], [-2.537, 1.44, 14.365], [-3.786, -2.199, 16.142], [-1.272, 5.064, 16.146], [-1.187, 2.589, 16.146], [-2.184, -0.294, 16.147], [-4.212, 2.012, 16.142], [-3.034, 4.052, 18.003], [-4.527, -0.317, 18.012], [-5.041, -3.792, 18.017], [-2.542, 1.443, 17.94]]}}], "notes_on_the_results": {"notes": ["the search could add or remove atoms at the chemical potentials given, as if from a reservoir, and the interface energy includes what that gained; had the two crystals been their only source, with pure elements left over, the same cells would give 3.66 J/m², or less if those elements reacted in turn"]}, "run_times": ["structure search with the learned potential PET-MAD, 2 runs (157 to 222 atoms): 1,433 to 1,915 s each on 16 vCPUs (AMD EPYC).", "r²SCAN relaxation in our DFT code (157 atoms): 165 s on 16 vCPUs (AMD EPYC).", "r²SCAN single point in our DFT code (157 atoms): 525 s on 16 vCPUs (AMD EPYC)."]}